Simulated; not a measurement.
{"formula": "EuS", "space_group": "Fm-3m", "property": "the thermal expansion, the Grüneisen parameter, and the volume and bulk modulus when warm", "method": {"name": "quasi-harmonic phonons, starting from the crystal as relaxed in r²SCAN+rVV10", "program": "The DFT code; the learned potential PET-OMat", "settings": {"functional": "PBEsol", "axes": false}, "run_in": "PBEsol", "by_quantity": ["bulk modulus: PBEsol, Reuss's bound at 300 K, on the crystal relaxed again in that", "Grüneisen parameter, linear thermal expansion: PBEsol, quasi-harmonic to first order, at 300 K, on the crystal relaxed again in that", "heat capacity: PBEsol, quasi-harmonic to first order, at constant pressure, with the electrons' part, if any, at 300 K, on the crystal relaxed again in that", "mean linear thermal expansion: PBEsol, quasi-harmonic to first order, on the crystal relaxed again in that"], "in_general": "Phonons at a few wavevectors are calculated with the crystal pulled and pushed, after relaxing it in the chosen functional. Grüneisen's relation gives the expansion, at the volume of 0 K. Further anharmonicity and magnetic disorder are left out. For 50 simple crystals at 300 K, PBEsol and r²SCAN were typically 5–10% off measurement, and one time in ten a quarter off (Adachi, 2009; Corruccini and Gniewek, 1961; others). The DFT code gives the forces and stresses. Our own scripts take the compliance and the phonons by finite differences, and sum over the modes. Learned potentials, on structures that they relaxed, usually guide the choice of wavevectors and swelling.", "caveats": ["Learned potentials only chose its wavevectors and screened its stability.", "Here the full approximation takes each frequency as a straight line in the strain. In our test on seven cubic crystals, a fifth to a third of its rise over the first-order value came from that simplification.", "The ground state's runs didn't search the filling of the open d or f shell, so a state of lower energy, perhaps with a gap, may have been missed.", "This first-order formula was chosen here over the full quasi-harmonic one because it matched measured expansions better, and this crystal may have been among those compared."]}, "structure": {"cell": {"a": 5.835}, "sites": [["Eu", "4a", 0, 0, 0], ["S", "4b", 0.5, 0.5, 0.5]], "relaxed_in": "r²SCAN+rVV10", "starting_structure": "a measured one from the Crystallography Open Database"}, "values": {"mean_linear_thermal_expansion_at_300_K_by_PBEsol_in_10⁻⁶/K": 13.6, "mean_linear_thermal_expansion_from_300_to_1000_K_by_PBEsol_in_10⁻⁶/K": 14.0, "mean_Grüneisen_parameter_at_300_K_by_PBEsol": 1.43, "thermal_pressure_coefficient_at_300_K_by_PBEsol_in_MPa/K": 2.42, "Reuss_bulk_modulus_at_300_K_by_PBEsol_in_GPa": "57.5 (and 60.7 at 0 K without vibrations)", "heat_capacity_at_constant_pressure_at_300_K_by_PBEsol_in_J/(K·mol_of_atoms)": 24.5, "volume_at_300_K_with_vibrations_by_PBEsol_in_Å³_per_atom": "23.82 (and 23.49 without them)", "mean_linear_thermal_expansion_at_300_K_in_the_full_quasi-harmonic_approximation_by_PBEsol_in_10⁻⁶/K": 14.5, "share_of_the_positive_part_of_the_expansion_at_300_K_that_modes_with_a_negative_Grüneisen_parameter_cancel_by_PBEsol_in_%": 0}, "notes_on_the_results": {"notes": ["Thermal expansion, quasi-harmonic to first order, in the DFT code with PBEsol, after relaxing the crystal again in that method, to 23.49 Å³ per atom. Its largest moment there is 6.66 μB, where r²SCAN+rVV10 gave 6.77. The phonons are frozen waves at 5 special wavevectors, in supercells of up to 8 atoms, with the crystal pulled and pushed by up to 0.8%. The wavevectors were chosen by the learned potential PET-OMat, which gives 16.3 × 10⁻⁶/K for the mean coefficient, on a structure that the potential relaxed and DFT didn't. In our tests such a set typically missed a denser one's mean coefficient by 1%, and one time in ten by 4%.", "At 300 K the mean linear coefficient is 13.6 × 10⁻⁶/K. The mean coefficient is 8.9 at 100 K, 12.6 at 200 K, 13.9 at 400 K, 14.0 at 500 K, 14.1 at 700 K, 14.0 at 1000 K and 13.9 at 1300 K, and averages 14.0 from 300 to 1000 K. The modes and the stiffness are kept as at 0 K, so a real crystal's coefficient usually rises further when hot.", "At 300 K the coefficient is the mean Grüneisen parameter, 1.43, times the heat capacity, 1.70 J/(K cm³), over three times the bulk modulus, 59.5 GPa by Reuss's bound, all at the volume that zero-point motion gives at 0 K. The first two multiply to the thermal pressure coefficient, by which the pressure rises at fixed volume: 2.42 MPa/K. The full quasi-harmonic approximation, which lets the crystal soften as it swells, gives 14.5 × 10⁻⁶/K, which is no surer. Here the full approximation takes each frequency as a straight line in the strain. In our test on seven cubic crystals, a fifth to a third of its rise over the first-order value came from that simplification.", "The lower half of the modes, at 92 cm⁻¹ on average and with 95% of their kinetic energy on Eu, have a Grüneisen parameter of 1.28, and add 6.2 × 10⁻⁶/K to the mean coefficient. For the upper half (231 cm⁻¹, 95% on S) those are 1.70 and 7.6. In our test, a finer set of wavevectors typically moved such a parameter by under 0.1, but by up to 0.4, and a frequency by up to 6%. The electrons add −0.2 × 10⁻⁶/K to the mean coefficient. No mode at these wavevectors has a negative Grüneisen parameter.", "Zero-point motion changes the static crystal's volume by +0.54%, and warming to 300 K by a further +0.86%, which makes 23.82 Å³ per atom. That takes the bulk modulus from the static crystal's 60.7 GPa to 57.5. The heat capacity at 300 K is 24.1 J/(K·mol of atoms) at constant volume, and 24.5 at constant pressure. Of each, 0.5 is the electrons'.", "The calculated modes' frequencies follow, in cm⁻¹ at the volume of 0 K, with each one's Grüneisen parameter under an even pressure in brackets. At q = (1/4, 1/4, 1/4), which stands for 12.5% of the zone: 2 × 68 (1.90), 88 (1.26), 2 × 222 (1.89), 240 (1.50). At q = (1/2, 0, 0), which stands for 12.5% of the zone: 2 × 55 (0.24), 103 (1.91), 2 × 222 (1.99), 240 (1.43). At q = (3/4, 1/4, 1/4), which stands for 37.5% of the zone: 88 (1.47), 95 (1.42), 115 (1.13), 224 (1.80), 230 (1.73), 243 (1.49). At q = (1/2, 1/2, 0), which stands for 25.0% of the zone: 77 (0.40), 94 (2.14), 121 (1.50), 226 (1.70), 227 (1.86), 247 (1.38). At W, which stands for 12.5% of the zone: 2 × 94 (0.73), 111 (1.72), 2 × 230 (1.76), 236 (1.55). Here q is in the reciprocal axes of the conventional cell.", "In DFT the crystal is stable at the wavevectors that were calculated, near the volume that zero-point motion gives it, and hasn't been tested elsewhere. The electrons are smeared by 0.25 eV, which can hide an instability that comes from states near the Fermi level. The crystal is stable throughout the zone in the learned potential PET-OMat, on a structure that the potential relaxed and DFT didn't. Left out are defects, melting and other changes of phase, and any anharmonicity beyond the modes' shift with strain. The spins keep their order at 0 K, so what its loss does to the volume, which makes Invar and other magnets shrink, is left out too. Eu keeps one valence at every temperature here, though in some real metals that changes, and the volume with it."], "on_the_method": {"caveats": ["The wavevectors were chosen by the learned potential PET-OMat, which gives 16.3 × 10⁻⁶/K for the mean coefficient, on a structure that the potential relaxed and DFT didn't. In our tests such a set typically missed a denser one's mean coefficient by 1%, and one time in ten by 4%.", "For the upper half (231 cm⁻¹, 95% on S) those are 1.70 and 7.6. In our test, a finer set of wavevectors typically moved such a parameter by under 0.1, but by up to 0.4, and a frequency by up to 6%."]}}, "run_times": {"this_calculation": ["PBEsol single point, 19 runs (spin-polarised): from 4 s (2 atoms, 6×6×6 k-mesh) to 4.5 min (8 atoms, 128 k-points) on 4 vCPUs (Intel Xeon), summing to 33 min.", "PBEsol relaxation, 2 runs (2 atoms, spin-polarised): 28 s (12×12×12 k-mesh, 5 steps) and 51 s (17×17×17 k-mesh, 4 steps) on 4 vCPUs (Intel Xeon).", "The learned potential PET-OMat, relaxation, and quasi-harmonic phonons in supercells (2-atom unit cell): 18 s on 4 vCPUs (AMD EPYC).", "Together these used 2.3 vCPU-hours."]}}